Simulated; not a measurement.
{"formula": "NiPt4", "space_group": "I4/m", "property": "surface energy and work function", "of": {"face": "(1 0 1)", "termination": "half a plane of Ni, with Pt at 0.66 Å beneath it as cut"}, "method": {"name": "r²SCAN on a slab", "program": "dft", "known_error": "In our r²SCAN tests on four faces of Fe and Ni, work functions were 0.25 to 1.0 eV too low, and Fe's mean surface energy matched measurement; other magnets' are untested."}, "notes": ["The slab was started in the crystal's magnetic order, and no other was tried at the face.", "The surface stress is rough: in our test on one face of a metal, it went from 0.8 to 1.9 N/m with the mesh and the thickness.", "The moments are sizes, for each element's outermost atoms, however deep those lie. Each is within a sphere whose radius is about 0.4 of its atom's shortest bond, so a change in that bond at the face changes the value by that alone.", "The cut leaves half of one plane on each side, and a face that ends in a whole plane can have very different values.", "The cut breaks 31.6 Pt–Pt (2.71 to 2.78 Å) and 27.1 Ni–Pt (2.72 to 2.74 Å) bonds per nm², for the two new faces together.", "The slab is bare and stoichiometric. A learned potential (PET-OMat) chose its cut and starting positions, from which r²SCAN relaxed it. A reconstruction may have been missed, and no other thickness was tried.", "The values leave out spin–orbit coupling.", "The remaining notes are on the crystal's structure and ground state.", "r²SCAN can give a metal moments that are too large, or that the real one lacks, and can choose the wrong order."], "structure": {"cell": {"a": 6.119, "c": 3.883}, "sites": [["Ni", "2a", 0, 0, 0], ["Pt", "8h", 0.2023, 0.3963, 0]], "relaxed_in": "r²SCAN", "starting_structure": "a calculated one from the Alexandria database", "slab": {"atoms": 40, "thickness_A": 13.1, "surface_cell": {"a": 4.74, "b": 9.49, "gamma": 99.6}}}, "values": {"surface_energy_J_per_m2": 1.94, "work_function_eV": 5.15, "tensile_surface_stress_averaged_over_directions_N_per_m": 1.5, "outer_atoms_move_out_from_slab_middle_A": {"Ni": -0.31}, "moment_within_spheres_of_topmost_atoms_μB": {"Ni": 1.15, "Pt": 0.27}, "their_moment_within_spheres_in_the_crystal_μB": {"Ni": 1.05, "Pt": 0.39}}, "ground_state": {"method": "r²SCAN", "program": "dft", "energy_above_hull_meV_per_atom": 33, "magnetic_order": "ferromagnetic"}, "notes_on_the_results": {"notes": ["Another cut of this face gives 1.95 J/m², as the mean of its two sides."]}, "run_times": {"this_property": ["The learned potential PET-OMat, first guess at the structure, which DFT may not use (5 atoms): 11 s on 4 vCPUs (Intel Xeon).", "The learned potential PET-OMat, screening and relaxations of candidate slabs, 3 runs (at most 96 atoms): from 30 s (1 face) to 2.3 min (15 faces) on 16 vCPUs (AMD EPYC), summing to 3.3 min.", "r²SCAN relaxation in a fixed cell (25 atoms, 40 k-points, spin-polarised, cell with vacuum, 5 steps): 6 s on one H100 GPU.", "r²SCAN relaxation in a fixed cell (20 atoms, 64 k-points, spin-polarised, cell with vacuum, 5 steps): 2.6 min on 16 vCPUs (AMD EPYC).", "r²SCAN single point (25 atoms, 96 k-points, spin-polarised, cell with vacuum): 8 s on one H100 GPU.", "r²SCAN single point, 2 runs (5 atoms, spin-polarised): 3.2 min (2,784 k-points) and 4.0 min (2,880 k-points) on 4 vCPUs.", "r²SCAN single point (20 atoms, 144 k-points, spin-polarised, cell with vacuum): 3.9 min on 16 vCPUs (Intel Xeon 6975P-C).", "r²SCAN relaxation in a fixed cell, 3 runs (spin-polarised, cell with vacuum): from 76 s (15 atoms, 100 k-points, 5 steps) to 4.7 min (40 atoms, 32 k-points, 6 steps) on 16 vCPUs (Intel Xeon), summing to 11 min.", "r²SCAN single point, 6 runs (spin-polarised): from 90 s (15 atoms, 196 k-points, cell with vacuum) to 6.0 min (40 atoms, 72 k-points, cell with vacuum) on 16 vCPUs (Intel Xeon), summing to 20 min.", "Together these used 11 vCPU-hours and 14 s of an H100.", "These runs were for 5 cuts of its faces together."]}}